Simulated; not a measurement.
{"formula": "TiSi2O6", "space_group": "C2/c", "property": "orbital make-up of the electronic states", "method": {"name": "r²SCAN, with Löwdin's projections of the states", "program": "our DFT code", "known_error": "In our tests on 61 crystals, our DFT code and VASP agreed within 0.05 eV on a centre and 1 point on a share nine times in ten, but another choice of orbitals often changes a share by 10 to 60% of itself, and typically moves a centre by 0.1 eV, or by 0.3 for an early metal's d and 0.7 for a metal's p."}, "notes": ["Our DFT code projects the states on free atoms' orbitals, made orthogonal by Löwdin's method, and our own script averages over energy, so counts and shares are approximate.", "A shell's centre is the mean energy of the middle 80% of its filled states, over all its element's atoms, and its marks are the means around their 10% and 90% points. Its count includes its share of the bonds, so a formally empty shell has one too.", "What a shell has below the lowest energy that is counted, as in the 2s bands of N, O and F, is left out, so its count can be short.", "Energies are from the valence-band top, and states are counted down to −12 eV. A shell may have gaps between its marks, so its centre is a mean and needn't be a level. Weight in a distant band can pull a mark far out, and the centre too.", "The shares of the highest filled and the lowest empty state are means over any states that are degenerate with them. Those within 0.3 eV can differ, since a flatter band nearby can outweigh that state.", "The rest of the states lies in shells that aren't named, such as most elements' outer s, or in no orbital, as between the atoms. Most metals' empty p shells aren't projected on, so their neighbours' counts and shares take in part of that weight.", "The remaining notes are on the crystal's structure and ground state.", "In a wide-gap oxide of Ti, V, Nb, Ta, Mo or W, the gap in r²SCAN is typically 0 to 15% below the measured edge of absorption, by our tests."], "structure": {"cell": {"a": 9.614, "b": 8.731, "c": 5.312, "beta": 109.92}, "sites": [["Ti", "4e", 0, 0.1084, 0.25], ["Si", "8f", 0.2017, 0.4164, 0.25], ["O", "8f", 0.1166, 0.0697, 0.6332], ["O", "8f", 0.1398, 0.2422, 0.2227], ["O", "8f", 0.1419, 0.4932, 0.9576]], "relaxed_in": "r²SCAN", "starting_structure": "a calculated one from the Materials Project"}, "values": {"filled_shells": {"Ti 3d": {"electrons_per_atom": 1.9, "centre_eV": -3.15, "lower_mark_eV": -5.2, "upper_mark_eV": -1.0}, "Si 3p": {"electrons_per_atom": 0.9, "centre_eV": -4.31, "lower_mark_eV": -6.2, "upper_mark_eV": -1.8}, "O 2p": {"electrons_per_atom": 5.1, "centre_eV": -2.5, "lower_mark_eV": -5.7, "upper_mark_eV": -0.5}}, "shares_within_0.3_eV_of_the_valence_band_top_percent": {"O 2p": 97, "Ti 3d": 2, "the rest": 1}, "shares_within_0.3_eV_of_the_conduction_band_bottom_percent": {"Ti 3d": 83, "O 2p": 13, "Si 3p": 2, "the rest": 3}, "shares_of_the_highest_filled_state_percent": {"O 2p": 98, "Ti 3d": 1, "the rest": 1}, "shares_of_the_lowest_empty_state_percent": {"Ti 3d": 85, "O 2p": 10, "Si 3p": 2, "the rest": 3}}, "ground_state": {"method": "r²SCAN", "program": "our DFT code", "energy_above_hull_meV_per_atom": 24, "magnetic_order": "none"}, "run_times": {"this_property": ["Our DFT code, r²SCAN single point with density of states (18 atoms, 80 k-points, 891-point k-mesh for the density of states): 18 s on 16 vCPUs (AMD EPYC)."]}}